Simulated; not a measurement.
{"step": "CH2OH* → HCHO* + H*", "face": "Ru(10-15)", "about": "Part of a network of reactions for the thermal atomic layer deposition of Ru on itself. The slab was cut from the crystal at rev-vdW-DF2's lattice (a = 2.711, c = 4.276 Å), and is 7.2 Å thick, with its lowest 50% of atoms held. It has narrow (0001) terraces, between steps of both close-packed sorts. In rev-vdW-DF2's tests of this slab with Cl, CO and an adatom, a finer k-mesh than the energies' moved an energy of adsorption by up to 0.01 eV (0.6%), a wider cell (where the site was the same) by 0.01 eV (0.6%), and more held layers by 0.13 eV (7.0%), where the percentages are of those energies' mean size.", "method": "Plane-wave PAW DFT in our DFT code. rev-vdW-DF2 made the structures and vibrations, from starts that learned potentials proposed, and r²SCAN+rVV10, optB88-vdW and RPBE are single points on those structures. optB88-vdW is close kin to rev-vdW-DF2, so their agreement shows little, and RPBE has no dispersion, so it binds large fragments too weakly. A star marks what is adsorbed. Each fragment is alone in its cell on a clean face, where a film that grows is crowded and rough. Energies are electronic, with no zero-point energy unless they say so. The slab is Ru80, with its lowest 40 atoms held, in a cell of 1.35 nm² by 22.5 Å, with a dipole correction. Its k-mesh is 2×2 shifted for structures and 3×3 for energies, which are extrapolated from a Gaussian smearing of 0.2 eV. Each energy had a search for lower electronic states. rev-vdW-DF2's also tested for a magnet, and the other methods have spin only where it found one. Wavenumbers are with the slab held still, so by the reduced mass the stretch of a bond to one of its atoms is too low, by up to about half where that atom is much the lighter. Reactants and products are each at their lowest found, and apart, from runs that aren't among those timed here. Atoms count as bonded within 1.22 times the sum of their covalent radii plus 0.1 Å, and hollows of different stacking aren't told apart.", "search": "The learned potential PET-MAD began 18 scans and 40 guesses with the bonds half made, and refined the lowest, which it also tried at 24 other places. Another learned potential climbed from 32 copies of the lowest tops. DFT tried 3 of the lowest paths, and a lower one may exist. Moves between sites and conformers are taken to be faster than the step. One calculator jumped between all these structures, which is the likely cause of any warning on its trajectory's energy.", "known_errors": ["Against 15 barriers of small molecules on Ru, Rh, Ir and NiAl, derived from measurements (three are those of functionals that match molecular beams, one of them RPBE), the mean absolute error was 0.41 eV (46% of the mean size) in rev-vdW-DF2, 0.50 (55%) in r²SCAN+rVV10, 0.35 (39%) in optB88-vdW and 0.16 (18%) in RPBE. On average rev-vdW-DF2 put the 7 from the gas 0.56 eV (77%) too low, the 5 splittings on the surface 0.29 eV (31%) too low and the 3 recombinations 0.28 eV (22%) too high. In rev-vdW-DF2, 29 differences between them of over 0.2 eV (0.87 on average) were 58% off, and 86% had the right sign. So rev-vdW-DF2 missed our pass mark (0.2 eV and 25%, with differences under 50% off and 85% right in sign). RPBE met it. Trends between faces are barely tested. No measured case had a halogen, a precursor or a large ligand, or was on Mo or a silicide.", "A random 162 steps were searched again on PET-MAD alone, about three times as hard and from another seed. In rev-vdW-DF2 its top was over 0.1 eV lower (about 14% of a typical barrier) in 24, and that much higher in 11. Only 10 of the lower ones were converged saddles that lead to the products, and those were at most 0.5 eV lower.", "As a test of the program alone, VASP made r²SCAN+rVV10 single points on the same structures for 1099 steps of smaller fragments without spin. Its barriers differed from our DFT code's by a mean 0.004 eV (0.6% of their mean size), and by at most 0.03."], "outcome": "The top is a saddle that was converged on DFT's forces, with a negative curvature along its mode. DFT relaxations from its two sides gave the structures before and after it. Those could stop at 0.05 eV/Å, so either may be a shelf and no true minimum.", "top_above_the_reactants_eV": {"rev-vdW-DF2": 0.58, "r²SCAN+rVV10": 0.66, "optB88-vdW": 0.62, "RPBE": 0.68, "range": "0.10 eV, 16% of their mean size (0.08 eV without RPBE)"}, "reaction_energy_eV": {"rev-vdW-DF2": -0.48, "r²SCAN+rVV10": -0.52, "optB88-vdW": -0.48, "RPBE": -0.5, "range": "0.04 eV, 8% of their mean size (0.04 eV without RPBE)", "signs": "agree"}, "rates": {"about": "By transition-state theory, at kT/h over the highest in free energy of the top and the two sides, with no tunnelling, diffusion or count of equivalent paths. Where two fragments meet, a constant is per site, and is to be multiplied by both coverages. The adsorbate's atoms vibrate harmonically on a rigid slab, with imaginary modes and those under 50 cm⁻¹ raised to that, which understates the entropy of what is loosely bound.", "°C": [200, 300, 400], "forward": {"rev-vdW-DF2_zero_point_change_to_the_top_eV": -0.22, "rev-vdW-DF2_prefactor_over_the_top_at_300_°C_per_s": "5.7e+12", "log10_rate_constant_per_s": {"rev-vdW-DF2": [8.8, 9.5, 10.1], "r²SCAN+rVV10": [8.0, 8.8, 9.5], "optB88-vdW": [8.4, 9.2, 9.8], "RPBE": [7.8, 8.7, 9.4], "range": [1.0, 0.8, 0.7], "range_without_RPBE": [0.8, 0.7, 0.6]}}, "backward": {"rev-vdW-DF2_zero_point_change_to_the_top_eV": -0.05, "rev-vdW-DF2_prefactor_over_the_top_at_300_°C_per_s": "5.0e+12", "log10_rate_constant_per_s": {"rev-vdW-DF2": [1.9, 3.8, 5.2], "r²SCAN+rVV10": [0.6, 2.8, 4.3], "optB88-vdW": [1.5, 3.5, 4.9], "RPBE": [0.7, 2.8, 4.3], "range": [1.3, 1.0, 0.9], "range_without_RPBE": [1.3, 1.0, 0.9]}}}, "in_rev-vdW-DF2": {"apart": {"CH2OH*": "C to 1 Ru; O to 1 Ru", "HCHO*": "C to 1 Ru; O to 1 Ru", "H*": "H to 2 Ru"}, "along_the_path": {"before": {"eV_against_the_top_on_the_structures_mesh": -0.56, "parting_O4–H5_Å": 0.99, "bonded": "C to 1 Ru; O to 1 Ru"}, "top": {"eV_against_the_top_on_the_structures_mesh": 0.0, "parting_O4–H5_Å": 1.4, "bonded": "C to 1 Ru; O to 1 Ru; H to 1 Ru"}, "after": {"eV_against_the_top_on_the_structures_mesh": -0.99, "parting_O4–H5_Å": 3.22, "bonded": "C to 1 Ru; O to 1 Ru; H to 3 Ru"}}, "at_the_top": {"bonds_to_the_slab_Å": {"C1–Ru(s)": [2.11], "O4–Ru(s)": [2.06], "H5–Ru(s)": [1.88]}, "own_bonds_Å": {"C1–H2": 1.11, "C1–H3": 1.1, "C1–O4": 1.41}, "bader_charge_e": -0.4, "bader_charges_e": {"C1": 0.28, "H2": 0.04, "H3": 0.04, "O4": -0.94, "H5": 0.17}, "work_function_eV": {"clean": 4.87, "with_it": 4.85}, "d_band_centre_of_the_bonded_atoms_when_clean_eV": -1.39, "largest_move_of_a_slab_atom_Å": 0.06, "wavenumbers_cm-1": "1252i 129 153 200 402 444 522 790 800 911 1073 1140 1367 2881 2964", "structure_Å": "C1 0.00 0.00 1.53; H2 0.67 0.27 2.37; H3 -1.00 0.44 1.64; O4 -0.07 -1.40 1.40; H5 -0.96 -1.67 0.36; Ru(s) 1.03 0.83 -0.12; Ru(s) 1.28 -1.81 -0.11; Ru(s) -0.99 -2.09 -1.47"}}, "run_times": ["a search for a fragment's poses with the learned potential PET-MAD (85 atoms): 248 s on 16 vCPUs (Intel Xeon).", "a search for a step's saddles with the learned potential PET-MAD (85 atoms): 752 s on 16 vCPUs (AMD EPYC).", "rev-vdW-DF2 search for a saddle and its ends in our DFT code, with the learned potential PET-MAD choosing the steps (85 atoms): 1,209 s on 16 vCPUs (AMD EPYC).", "rev-vdW-DF2 relaxation of a slab in our DFT code (80 atoms): 45 s on 16 vCPUs (AMD EPYC).", "rev-vdW-DF2 single point on a slab in our DFT code, with a search for lower electronic states, 3 runs (80 to 85 atoms): 29 to 407 s each on 16 vCPUs (AMD EPYC).", "r²SCAN+rVV10 single point on a slab in our DFT code, with a search for lower electronic states, 2 runs (80 to 85 atoms): 156 to 272 s each on 16 vCPUs (AMD EPYC, Intel Xeon).", "optB88-vdW single point on a slab in our DFT code, with a search for lower electronic states, 2 runs (80 to 85 atoms): 54 to 227 s each on 16 vCPUs (AMD EPYC, Intel Xeon).", "RPBE single point on a slab in our DFT code, with a search for lower electronic states, 2 runs (80 to 85 atoms): 37 to 77 s each on 16 vCPUs (AMD EPYC).", "searches for saddles and their ends with a learned potential, and not DFT (85 atoms): 21 s on one shared H100.", "rev-vdW-DF2 force constants of an adsorbate by finite differences in our DFT code (85 atoms): 972 s on 16 vCPUs (Intel Xeon)."]}